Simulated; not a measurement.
{"formula": "C16H14N2O4", "space_group": "P-1", "property": "effective masses", "method": {"name": "r²SCAN+rVV10 without spin–orbit coupling or phonons, as the bare bands' conductivity masses, averaged over each edge's carriers at 300 K", "program": "The DFT code and BoltzTraP2 26.3.1"}, "notes": ["A carrier's mass is the harmonic mean over directions.", "The distance to the next band is the least at one k-point, among the states within 0.1 eV of the edge.", "Values are capped at 50 mₑ. A heavier mass is only rough, and the interpolation's noise can make it far too light.", "Coordinates of k are in the reciprocal axes of the conventional cell.", "The remaining notes are on the crystal's structure and ground state.", "In a crystal of molecules, the gap in r²SCAN+rVV10 was typically 35 to 45% narrower than by G₀W₀ in our tests."], "caution": "Some of these results are doubtful; see the notes after them.", "values": {"electron_mass_mₑ": 1.8, "electron_masses_by_direction_mₑ": {"at 21° from [1−11]": 0.82, "at 5° from [111]": 2.6, "at 26° from [10−1]": 18}, "electron_density_of_states_mass_mₑ": 2.9, "effective_density_of_conduction_states_at_300_K_per_cm3": 1.3e+20, "conduction_bottom_at": "zone-boundary point k = (0.5, 0, −0.5)", "distance_to_the_next_conduction_band_eV": 0.24, "hole_mass_mₑ": 5.7, "hole_masses_by_direction_mₑ": {"along [1−11]": 3.1, "at 15° from [111]": 5.3, "at 24° from [10−1]": "over 50"}, "hole_density_of_states_mass_mₑ": 6.1, "effective_density_of_valence_states_at_300_K_per_cm3": 3.8e+20, "valence_top_at": "zone-boundary point k = (0.5, 0, −0.5)", "distance_to_the_next_valence_band_eV": 0.16}, "structure": {"cell": {"a": 5.899, "b": 7.501, "c": 8.096, "alpha": 93.99, "beta": 93.9, "gamma": 113.04}, "sites": [["C", "2i", 0.0012, 0.217, 0.4082], ["C", "2i", 0.0793, 0.951, 0.5213], ["C", "2i", 0.166, 0.6881, 0.6409], ["C", "2i", 0.2212, 0.2701, 0.9824], ["C", "2i", 0.295, 0.1335, 0.0476], ["C", "2i", 0.4417, 0.8288, 0.1692], ["C", "2i", 0.4637, 0.0766, 0.9693], ["C", "2i", 0.4749, 0.3068, 0.7737], ["H", "2i", 0.0891, 0.3152, 0.0409], ["H", "2i", 0.1928, 0.2857, 0.3818], ["H", "2i", 0.1801, 0.4798, 0.7723], ["H", "2i", 0.2186, 0.0722, 0.1581], ["H", "2i", 0.2723, 0.0178, 0.4966], ["H", "2i", 0.3081, 0.8607, 0.2371], ["H", "2i", 0.4579, 0.6229, 0.3361], ["O", "2i", 0.0611, 0.5461, 0.7341], ["O", "2i", 0.3774, 0.7358, 0.6018], ["N", "2i", 0.3063, 0.3537, 0.8463]], "relaxed_in": "r²SCAN+rVV10", "starting_structure": "a measured one from the Crystallography Open Database"}, "ground_state": {"method": "r²SCAN+rVV10", "program": "dft", "energy_above_hull_meV_per_atom": 215, "magnetic_order": "none"}, "notes_on_the_results": {"notes": ["Holes, whose edge lies at the zone-boundary point k = (0.5, 0, −0.5): 3.10 mₑ along [1−11], 5.30 at 15° from [111] and 56 at 24° from [10−1], with a harmonic mean of 5.67. Their density-of-states mass, with all bands and valleys, is 6.09 mₑ. At the edge's own wavevector, the next band lies 0.31 eV lower. Among the states within 0.1 eV of the edge, that vertical distance falls to about 0.16 eV.", "The remaining notes are on the crystal's structure and ground state.", "Its volume ends 7% smaller than in the measured structure from which it began. The calculation leaves out thermal and zero-point expansion."], "on_the_method": {"known_error": "We have no test on crystals of molecules or on bands as narrow as its holes', whose masses depend strongly on the functional, and whose real carriers often hop as small polarons."}}, "run_times": {"this_property": ["r²SCAN+rVV10 single point with band energies, 5 runs (36 atoms, 36 k-points): from 16 s (bands at 85 k-points) to 56 s (bands at 320 k-points) on 16 vCPUs, summing to 2.8 min.", "BoltzTraP2, band interpolation and Boltzmann transport (36 atoms, 6 bands, 599 irreducible k-points): 7 s on 4 vCPUs (AMD EPYC).", "Together these used 46 vCPU-minutes."]}}